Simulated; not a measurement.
{"formula": "Li2MgSi", "space_group": "P-43m", "property": "point defect", "of": {"defect": "Li vacancy", "site": ["Li", "1a", 0, 0, 0]}, "method": {"name": "r²SCAN supercell at one k-point, searched from several starting structures in PBEsol, corrected for its size, and set against HSE06's band edges", "program": "VASP 6.6.1, with our DFT code for the band edges and the permittivity, and pydefect 0.10.1 for the correction"}, "notes": ["Aligned by the mean electrostatic potential, HSE06's valence-band top lies 0.18 eV below r²SCAN's, and its conduction-band bottom 0.04 eV below r²SCAN's, whose gap is 0.36 eV with the supercell's settings. Unless it is said below, a deep level stays put while those edges move, so its depth changes by that edge's shift.", "The remaining notes are on the crystal's structure and ground state.", "A real form can lie above another if it is made at high pressure or temperature. DFT can also misrank two forms, as r²SCAN puts rutile above anatase, and hcp Co above bcc."], "caution": "Some of these results are doubtful; see the notes after them.", "values": {"host_band_gap_eV": 0.49, "stable_charges": [0, -1], "transition_levels": [{"charges": "0/-1", "above_valence_band_eV": 0.01, "below_conduction_band_eV": 0.49, "kind": "shallow acceptor"}], "formation_energy_with_fermi_level_at_valence_band_top_eV": {"0": -0.38, "-1": -0.37}, "formation_energy_with_fermi_level_in_mid_gap_eV": -0.62, "growth_for_these_energies": {"favours_the_defect": "most", "chemical_potentials_from_elements_at_0_K_eV": {"Li": -0.38}, "in_equilibrium_with": ["solid Li₁₂Si₇ from the Materials Project", "solid Mg₂Si from the Materials Project"]}, "opposite_growth": {"chemical_potentials_from_elements_at_0_K_eV": {"Li": -0.14}, "in_equilibrium_with": ["elemental Mg", "solid Li₁₄MgSi₄ from the Materials Project"], "adds_to_formation_energy_eV": 0.24}}, "structure": {"cell": {"a": 6.348}, "sites": [["Li", "1a", 0, 0, 0], ["Li", "3d", 0.5, 0, 0], ["Li", "4e", 0.227, 0.227, 0.227], ["Mg", "1b", 0.5, 0.5, 0.5], ["Mg", "3c", 0, 0.5, 0.5], ["Si", "4e", 0.7526, 0.7526, 0.7526]], "relaxed_in": "r²SCAN", "starting_structure": "a calculated one from the Materials Project"}, "ground_state": {"method": "r²SCAN", "program": "our DFT code", "energy_above_hull_meV_per_atom": 7, "magnetic_order": "none"}, "notes_on_the_results": {"notes": ["Its formation energy is below zero at every Fermi level, so either the crystal takes up this defect in bulk, or a competing phase that would limit it isn't listed.", "Charges from +1 to −1 were calculated, in a supercell of 64 atoms whose images lie 11.0 Å apart. There, at one mean-value k-point, away from Γ, VASP relaxed 14 defect structures with PBEsol, and then, with r²SCAN, the best at each charge that the defect held. A relaxation stops, often at its first step in the second functional, once it is predicted to gain under 4 meV more in the first or 8 meV in the second, and that gain is counted. One that runs out of steps may have up to 50 meV left. The size correction (after Kumagai and Oba) uses a static permittivity of 25, from our DFT code's perturbation theory with r²SCAN. That functional gives this crystal a direct gap of only 0.46 eV, so the permittivity is a rough one, from a coarse k-mesh that avoids the points of high symmetry. Of three sites it is on the one that is lowest at a charge of −1, by 0.00 and 0.49 eV in PBEsol. Its other charges were started only there, and on another site its levels may differ.", "The level (0/−1) is shallow: no deeper state of its hole was found by a search that began in PBEsol, and a hydrogen-like model with a calculated band mass of 0.27 free-electron masses binds it by under 0.01 eV.", "At a charge of −1, its 4 nearest Li (at first 2.50 Å away) move about 0.7 Å inwards, and its 4 nearest Si (at first 2.72 Å away) move by under 0.05 Å on average.", "The remaining notes are on the crystal's structure and ground state.", "The crystal lies 7 meV per atom above another structure of this formula, one from our own calculations in space group P6_3mc.", "In r²SCAN, a gap as narrow as this crystal's is often half the real one, or less."], "on_the_method": {"known_error": "This sort of defect wasn't checked systematically, but donors' levels deeper than 0.1 eV were 0.4 eV from measured ones on average, and anion vacancies' 0.6 eV; formation energies were 0.5 eV off for Schottky and Frenkel pairs, nearly all in halides, and a like calculation of neutral oxygen vacancies was 0.8 eV off."}}, "run_times": {"this_property": ["Our DFT code, r²SCAN single point (16 atoms, 54 k-points): 8 s on 4 vCPUs (AMD EPYC).", "Our DFT code, HSE06 single point with band energies (16 atoms, 54 k-points, bands at 2 k-points): 37 s on 16 vCPUs (AMD EPYC).", "Our DFT code, r²SCAN single point with band energies (16 atoms, 5×5×5 k-mesh, bands at 4 k-points): 8 s on 4 vCPUs (AMD EPYC).", "Our DFT code, r²SCAN DFPT permittivity and Born charges with their ground state (16 atoms, 32 k-points): 2.0 min on 4 vCPUs (AMD EPYC).", "Our DFT code, r²SCAN DFPT Γ-point phonons with their ground state (16 atoms, 32 k-points): 2.8 min on 16 vCPUs (AMD EPYC).", "pydefect, finite-size charge corrections, 13 runs: 2 to 3 s each on 4 vCPUs (AMD EPYC), summing to 34 s.", "Its runs, timed or not, include those on the perfect crystal, and any on an element, but not those behind its hull of competing phases."]}}